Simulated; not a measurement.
{"step": "CH3CH(CH3)OH* → CH3CH(CH2)OH* + H*", "covered_by": "PhEt*, 3 in the cell, or 1.7 a nm²", "abbreviations": {"PhEt": "ethylbenzene, C8H10"}, "face": "Mo(110)", "about": "Part of a network of reactions for the thermal atomic layer deposition of Mo on itself. The slab was cut from the crystal at rev-vdW-DF2's lattice (a = 3.149 Å), and is 6.7 Å thick, with its lowest 50% of atoms held. In rev-vdW-DF2's tests of this slab with Cl, CO and an adatom, a finer k-mesh than the energies' moved an energy of adsorption by up to 0.03 eV (1.5%), a wider cell (where the site was the same) by 0.02 eV (0.8%), and more held layers by 0.02 eV (0.9%), where the percentages are of those energies' mean size. ", "method": "Plane-wave PAW DFT in our DFT code. rev-vdW-DF2 made the structures and vibrations, from starts that learned potentials proposed, and r²SCAN+rVV10, optB88-vdW and RPBE are single points on those structures. optB88-vdW is close kin to rev-vdW-DF2, so their agreement shows little. RPBE has no dispersion, so it binds large fragments too weakly, to the slab and to each other. A star marks what is adsorbed. Energies are electronic, with no zero-point energy unless they say so. PET-MAD ran with D3 dispersion. The slab is Mo100, with its lowest 50 atoms held, in a cell of 1.75 nm² by 25 Å, with a dipole correction. Its k-mesh is 2×2 shifted for structures and 3×3 for energies, which are extrapolated from a Gaussian smearing of 0.2 eV. Each energy had a search for lower electronic states. rev-vdW-DF2's also tested for a magnet, and the other methods have spin only where it found one. In a bond or a structure the slab's atoms are marked (s) and the layer's (l), and z is from the slab's highest atom under the layer alone. Atoms count as bonded within 1.22 times the sum of their covalent radii plus 0.1 Å, and hollows of different stacking aren't told apart. Wavenumbers are with the slab held still, so by the reduced mass the stretch of a bond to one of its atoms is too low, by up to about half where that atom is much the lighter. The layer is held still too, so the stretch of a heavy atom's bond to one of its light atoms can be several times too low. The layer's copies are spectators, and whatever the equation names is added to them. Every structure has that same count, which stay whole on the slab but are arranged anew, and its energy is taken against the layer alone, as its own search arranged it, which needn't be the lowest way. What is added can squeeze the spectators into the rest of a small cell, which can cost more than on a wide face at this coverage. Only a metal atom that is added, bare or in a complex, may bond to spectators, and not if one of its ligands is their like. Any other bond to one counts as another species, and so as another step. Whether such a layer would form, or last at a process's temperature, isn't tested here. Each reactant and product is at its lowest found, in a cell of its own with the whole layer.", "the_layer_alone_in_rev-vdW-DF2": {"copies_by_their_bonds": {"C to 1 Mo (×3); C to 2 Mo (×2); C to 3 Mo": 3}}, "search": "The learned potential PET-MAD began 18 scans and 40 guesses with the bonds half made, tried tops in 64 further arrangements of the spectators, and refined the lowest. DFT tried 3 of its lowest paths, and a lower one may exist. Moves between sites, of the spectators too, are taken to be faster than the step.", "known_errors": ["Against 15 barriers of small molecules on Ru, Rh, Ir and NiAl, derived from measurements (three are those of functionals that match molecular beams, one of them RPBE), the mean absolute error was 0.41 eV (46% of the mean size) in rev-vdW-DF2, 0.50 (55%) in r²SCAN+rVV10, 0.35 (39%) in optB88-vdW and 0.16 (18%) in RPBE. On average rev-vdW-DF2 put the 7 from the gas 0.56 eV (77%) too low, the 5 splittings on the surface 0.29 eV (31%) too low and the 3 recombinations 0.28 eV (22%) too high. In rev-vdW-DF2, 29 differences between them of over 0.2 eV (0.87 on average) were 58% off, and 86% had the right sign. So rev-vdW-DF2 missed our pass mark (0.2 eV and 25%, with differences under 50% off and 85% right in sign). RPBE met it. Trends between faces are barely tested. No measured case had a halogen, a precursor or a large ligand, or was on Mo or a silicide.", "That check is of clean faces. Among spectators only two values were checked, water's binding among O on Ru and CO's barrier to burning among O on Rh (with 0.44 of a layer, against the measured 0.5), and the mean absolute error was 0.18 eV (20% of the mean size) in rev-vdW-DF2, 0.33 (37%) in r²SCAN+rVV10, 0.18 (21%) in optB88-vdW and 0.27 (30%) in RPBE. These are too few for a pass.", "A lower arrangement may exist. A fragment that is no step's reactant has seldom had such a start.", "Of 161 random states and tops on covered faces, a search twice as long from another seed found one lower by over 0.1 eV for 29 (18%), by 1.12 eV at most, and only a higher one for 25. It found one for 1 of the 2 that had none.", "In 14 random cases with no spin in the narrower cells, VASP's r²SCAN+rVV10 gave the saddles' heights over their two ends within 0.008 eV of this program's on average (1.0% of their mean size), and 0.04 eV at worst."], "outcome": "The top is a saddle that was converged on DFT's forces, with a negative curvature along its mode. DFT relaxations from its two sides gave the structures before and after it. Those could stop at 0.05 eV/Å, so either may be a shelf and no true minimum.", "top_above_the_reactants_eV": {"covered": {"rev-vdW-DF2": 0.77, "r²SCAN+rVV10": 0.77, "optB88-vdW": 0.85, "RPBE": 0.89, "range": "0.12 eV, 15% of their mean size (0.08 eV without RPBE)"}, "clean": {"rev-vdW-DF2": 0.69, "r²SCAN+rVV10": 0.69, "optB88-vdW": 0.77, "RPBE": 0.97}}, "top_above_the_free_molecule_eV": {"covered": {"rev-vdW-DF2": -0.06, "r²SCAN+rVV10": -0.16, "optB88-vdW": -0.09, "RPBE": 1.14, "range": "1.30 eV, 359% of their mean size (0.10 eV without RPBE)", "signs": "differ, but only by RPBE's"}, "clean": {"rev-vdW-DF2": -0.34, "r²SCAN+rVV10": -0.5, "optB88-vdW": -0.31, "RPBE": 0.84}}, "rise_of_the_top_from_the_clean_face_eV": {"rev-vdW-DF2": 0.28, "r²SCAN+rVV10": 0.34, "optB88-vdW": 0.22, "RPBE": 0.3, "range": "0.12 eV, 42% of their mean size (0.12 eV without RPBE)", "signs": "agree"}, "rates": {"about": "By transition-state theory, at kT/h over the highest in free energy of the top and the two sides, with no tunnelling, diffusion or count of equivalent paths. Where two fragments meet, a constant is per site, and is to be multiplied by both coverages. The adsorbate's atoms vibrate harmonically on a rigid slab, with imaginary modes and those under 50 cm⁻¹ raised to that, which understates the entropy of what is loosely bound. They leave out the layer's own vibrations and the entropy of its arrangements. The products apart have no energy here, so no rise to them is counted.", "°C": [200, 300, 400], "forward": {"rev-vdW-DF2_zero_point_change_to_the_top_eV": -0.16, "rev-vdW-DF2_prefactor_over_the_top_at_300_°C_per_s": "2.8e+12", "log10_rate_constant_per_s": {"rev-vdW-DF2": [5.9, 7.1, 8.0], "r²SCAN+rVV10": [5.9, 7.1, 8.0], "optB88-vdW": [5.0, 6.4, 7.3], "RPBE": [4.6, 6.0, 7.0], "range": [1.3, 1.1, 1.0], "range_without_RPBE": [0.9, 0.7, 0.7]}}, "from_the_gas": {"about": "Of an ideal gas that is trapped at every collision, and then either leaves or takes this step, on 15 sites a nm². It assumes a free way to where the path begins, which may be a ready hole in the layer, so the real chance may be orders of magnitude lower.", "collisions_per_site_and_s_at_10_Pa": [10000.0, 9500.0, 8700.0], "log10_chance_per_collision_if_the_way_in_is_free": {"rev-vdW-DF2": [-2.7, -2.9, -3.0], "r²SCAN+rVV10": [-1.6, -2.0, -2.2], "optB88-vdW": [-2.3, -2.6, -2.8], "RPBE": [-15.5, -13.5, -12.0], "range": [13.9, 11.5, 9.8], "range_without_RPBE": [1.1, 0.9, 0.8]}}}, "in_rev-vdW-DF2": {"apart": {"CH3CH(CH3)OH*": "O to 1 Mo", "H*": "H to 3 Mo"}, "along_the_path": {"before": {"eV_against_the_top_on_the_structures_mesh": -0.72, "parting_C7–H9_Å": 1.1, "bonded": "O to 1 Mo"}, "top": {"eV_against_the_top_on_the_structures_mesh": 0.0, "parting_C7–H9_Å": 1.48, "bonded": "C to 1 Mo; H to 1 Mo; O to 1 Mo"}, "after": {"eV_against_the_top_on_the_structures_mesh": -0.88, "parting_C7–H9_Å": 2.62, "bonded": "C to 1 Mo; H to 3 Mo; O to 1 Mo"}}, "at_the_top": {"bonds_to_the_slab_Å": {"C7–Mo(s)": [2.43], "H9–Mo(s)": [1.83], "O11–Mo(s)": [2.3]}, "own_bonds_Å": {"C1–C5": 1.52, "C5–C7": 1.51, "C5–O11": 1.47}, "bader_charge_e": -0.41, "bader_charges_e": {"C1": 0.02, "C5": 0.43, "C7": -0.21, "O11": -1.08}, "work_function_eV": {"the_layer_alone": 3.58, "with_it": 3.35}, "wavenumbers_cm-1": "1079i 51 92 101 167 193 219 248 353 430 443 475 531 744 795 899 952 1003 1047 1106 1116 1216 1288 1337 1356 1370 1435 1439 1621 2830 2908 2929 2973 2995 3018 3544", "to_the_nearest_spectators_Å": ["H12–H(l) 2.30", "H12–H(l) 2.33", "H8–H(l) 2.56"], "structure_Å": "C1 0.00 0.00 4.42; H2 -1.07 -0.18 4.61; H3 0.57 -0.87 4.78; H4 0.31 0.87 5.02; C5 0.25 0.27 2.95; H6 1.34 0.42 2.76; C7 -0.52 1.44 2.38; H8 -1.60 1.25 2.43; H9 0.39 1.94 1.33; H10 -0.31 2.34 2.98; O11 -0.16 -0.91 2.18; H12 0.38 -1.68 2.47; Mo(s) -0.78 1.58 -0.03; Mo(s) 0.13 -1.04 -0.09; H(l) -0.88 -3.60 2.65; H(l) 1.31 -3.80 2.13; H(l) -4.15 1.13 2.55"}}, "notes": ["Some of the clean face's values are from a cell of another width.", "In RPBE the reactant lies above the free molecule at this structure, so barriers and rates from that state mean little there."], "doubts": ["The barrier to getting through the layer from the gas has no estimate here, and may be what limits this step."], "run_times": ["a search for a fragment's layers with the learned potential PET-MAD (226 atoms): 3,383 s on 16 vCPUs (AMD EPYC).", "anneals by molecular dynamics, and relaxations with a learned potential, and not DFT (154 atoms): 136 s on one shared H100.", "relaxations with a learned potential, and not DFT (154 atoms): 2 s on one shared H100.", "rev-vdW-DF2 relaxation of a slab in our DFT code, 5 runs (154 atoms): 219 to 524 s each on 16 vCPUs (AMD EPYC).", "a run of our DFT code that needed more memory, 2 runs (154 to 166 atoms): 186 to 447 s each on 16 vCPUs (AMD EPYC, Intel Xeon).", "rev-vdW-DF2 single point on a slab in our DFT code, with a search for lower electronic states, 2 runs (154 to 166 atoms): 259 to 341 s each on 32 vCPUs (AMD EPYC).", "a search for a fragment's poses with the learned potential PET-MAD (112 atoms): 596 s on 16 vCPUs (AMD EPYC).", "a search for a step's saddles with the learned potential PET-MAD, 2 runs (112 to 166 atoms): 907 to 2,115 s each on 16 vCPUs (AMD EPYC, Intel Xeon).", "a search for a fragment's poses among spectators with the learned potential PET-MAD (166 atoms): 674 s on 16 vCPUs (AMD EPYC).", "rev-vdW-DF2 search for a saddle and its ends in our DFT code, with the learned potential PET-MAD choosing the steps (166 atoms): 3,652 s on 16 vCPUs (Intel Xeon).", "rev-vdW-DF2 single point on a slab in our DFT code, with a search for lower electronic states, 2 runs (154 atoms): 61 to 548 s each on 16 vCPUs (AMD EPYC).", "r²SCAN+rVV10 single point on a slab in our DFT code, with a search for lower electronic states, 2 runs (154 to 166 atoms): 332 to 408 s each on 16 vCPUs (AMD EPYC).", "optB88-vdW single point on a slab in our DFT code, with a search for lower electronic states, 2 runs (154 to 166 atoms): 117 to 532 s each on 16 vCPUs (AMD EPYC, Intel Xeon).", "RPBE single point on a slab in our DFT code, with a search for lower electronic states, 2 runs (154 to 166 atoms): 88 to 314 s each on 16 vCPUs (AMD EPYC, Intel Xeon).", "rev-vdW-DF2 force constants of an adsorbate by finite differences in our DFT code, 2 runs (166 atoms): 1,691 to 2,086 s each on 16 vCPUs (AMD EPYC, Intel Xeon)."]}